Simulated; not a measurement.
{"formula": "Mg3HfPt2", "space_group": "Pmc2_1", "property": "optical response and colour of a metal", "method": {"name": "r²SCAN", "program": "dft", "known_error": "In our tests on 21 metals, its reflectance near 633 nm missed the measured one by 4 percentage points in the median, but by 19 to 28 in copper, TiN and AuAl₂, and in an earlier test by 38 in VN."}, "notes": ["The spectrum is that of independent particles, without local fields or spin–orbit coupling. The free electrons' damping isn't calculated, but taken as 0.1 eV. The transitions between bands are smeared by 0.1 eV, and their lifetimes, which would smooth peaks and dips, are left out.", "A reflectance is a flat surface's at normal incidence, and the colour is that of its mirror reflection in daylight. They and ε are means over polarisations. The film is free-standing and has that mean ε, and the sunlight is AM1.5G. The sphere is far smaller than the wavelength, and a value for a range is a mean over photon energy.", "The lowest plasmon is taken as the first energy at which ε₁ rises through zero with an ε₂ under 2, or under 5 if that zero is sharp. The strongest peak of energy loss can lie far higher. Over 8 eV ε₁ often grazes zero, so the plasmon can be many eV wide, and another zero could have counted. Its energy hasn't been tested against measurement."], "values": {"unscreened_plasma_energy_of_free_electrons_eV": 3.86, "least_unscreened_plasma_energy_over_polarisations_eV": 2.84, "polarisation_of_plasmon_and_onset": "along a", "lowest_plasmon_eV": 12.92, "interband_onset_eV": null, "reflectance_percent": {"450 nm": 55, "550 nm": 59, "633 nm": 62, "650 nm": 63}, "permittivity_at_633_nm": {"ε1": -7.5, "ε2": 19}, "interband_ε2": {"0.5 eV": 94, "0.75 eV": 71, "1 eV": 41, "1.25 eV": 31, "1.5 eV": 25, "2 eV": 18, "3 eV": 9.5, "5 eV": 6.8}, "plasmonic_quality_−ε1/ε2_at_633_nm": 0.4, "colour_CIELAB": {"L*": 82, "a*": 0, "b*": 4, "C*": 4}, "sunlight_absorbed_by_an_opaque_piece_percent": 36, "daylight_through_a_10_nm_film_percent": 27, "width_of_hyperbolic_range_eV": 0.0, "absorption_of_a_small_sphere_in_water_um2_per_um3": {"400 to 700 nm": 20, "700 to 1350 nm": 4.7}, "mean_interband_ε2_from_800_to_2500_nm": 50}, "structure": {"cell": {"a": 4.195, "b": 8.179, "c": 6.452}, "sites": [["Mg", "2a", 0, 0.0832, 0], ["Mg", "2a", 0, 0.2943, 0.4024], ["Mg", "2b", 0.5, 0.1866, 0.6864], ["Hf", "2b", 0.5, 0.4218, 0.0755], ["Pt", "2a", 0, 0.3966, 0.796], ["Pt", "2b", 0.5, 0.1329, 0.2735]], "relaxed_in": "r²SCAN", "starting_structure": "a calculated one from the Alexandria database"}, "ground_state": {"method": "r²SCAN", "program": "dft", "energy_above_hull_meV_per_atom": 47, "magnetic_order": "none"}, "notes_on_the_results": {"notes": ["The free electrons' plasma energy is 3.86 eV (4.8 along a, 2.8 along b and 3.7 along c). The plasmon is given for light polarised along a, where the crystal conducts best. That polarisation's ε₁ first rises through zero at 3.51 eV, but with an ε₂ of 7.2 that is too damped to count as a plasmon. The lowest zero that is sharp, or has little loss, is the plasmon at 12.92 eV.", "For light polarised along a, the ε₂ of the transitions between bands is already over 1 at 0.3 eV, the lowest energy that is looked at, so no onset is given. A clear window, in which it stays under 1 just above the plasmon, is looked for only where the plasmon lies under 5 eV.", "At 633 nm, depending on the polarisation, it reflects 66% along a, 57% along b and 64% along c, a contrast of 8 points by the unrounded values.", "The absorption of a small sphere of it in water has no strong, clear peak between 0.5 and 5 eV, but rises to 75 μm² per μm³ by 5 eV. The sphere's plasmon needs ε₁ near −3.5 and a small ε₂.", "From 3.52 eV to 3.94 eV, ε₁ is negative for one polarisation and positive for another, and that is the widest of several such stretches. But to count as hyperbolic it has to be larger in size than ε₂ in both, and no such range is 0.05 eV wide. Within that stretch it comes nearest at 3.80 eV, where ε is 0.95 + 8.3i along a, −0.39 + 8.7i along b and −3.5 + 7.8i along c."]}, "run_times": {"this_property": ["r²SCAN single point with independent-particle optics (12 atoms, 280 k-points, 140-point k-mesh for the optics, 189 bands, k·p interpolation between the k-points): 4.0 min on 4 vCPUs (Intel Xeon)."]}}